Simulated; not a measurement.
{"formula": "HgSe", "space_group": "F-43m", "property": "sound speeds, the Debye temperature, and rough estimates of the thermal conductivity", "method": {"name": "Christoffel's equation for sound, starting from the crystal as relaxed in vdW-DF3-opt2", "program": "VASP 6.6.1", "run_in": "vdW-DF3-opt2", "by_quantity": ["Debye temperature, longitudinal speed of sound, transverse speed of sound: vdW-DF3-opt2, from the elastic constants"], "in_general": "The elastic constants, from strained cells in the ground state's own method, give the speeds and the Debye temperature. Cahill's model gives the conductivity of a glass, and Slack's formula a rough one for the crystal, with no scattering calculated and the anharmonicity guessed from Poisson's ratio. In our test on 51 measured crystals, with r²SCAN's elastic constants, Slack's was typically off by a factor of 2.6, either way. The ground state's own program gives the stresses. Our own scripts fit the elastic constants to them, and apply the published formulas."}, "values": {"longitudinal_sound_speed_of_a_polycrystal_in_km/s": 2.85, "shear_sound_speed_of_a_polycrystal_in_km/s": 1.24, "Debye_mean_of_the_sound_speeds_in_km/s": 1.38, "highest_sound_speed_in_any_direction_in_km/s": 3.05, "lowest_sound_speed_in_any_direction_in_km/s": 0.88, "acoustic_impedance_of_a_polycrystal_in_MRayl": 22.2, "Debye_temperature_from_the_elastic_constants_in_K": 132, "least_lattice_thermal_conductivity_at_300_K_by_Cahill's_model_in_W/(m_K)": 0.3, "lattice_thermal_conductivity_at_300_K_by_Slack's_formula_in_W/(m_K)": null}, "structure": {"cell": {"a": 6.199}, "sites": [["Hg", "4a", 0, 0, 0], ["Se", "4c", 0.25, 0.25, 0.25]], "relaxed_in": "vdW-DF3-opt2", "starting_structure": "a measured one from the Crystallography Open Database"}, "notes_on_the_results": {"notes": ["Sound, from the elastic constants by VASP's vdW-DF3-opt2: in a polycrystal 2.85 km/s lengthwise and 1.24 in shear, from a bulk modulus of 47.1 GPa, a shear modulus of 12.0 GPa and a density of 7.80 g/cm³. Its acoustic impedance is 22.2 MRayl.", "The three waves' speeds in km/s are 2.66, 1.56 and 1.56 along a. Over all directions they range from 0.88 to 3.05.", "Debye temperature: 132 K, from a mean speed of 1.38 km/s, which is over the single crystal's directions and weights the slowest waves most.", "Cahill's model gives 0.30 W/(m K) at 300 K for the conductivity that its lattice would have as a glass, which is roughly the least that it could have.", "In vdW-DF3-opt2 it is a metal, whose electrons carry and scatter heat, so Slack's estimate is left out."]}, "run_times": {"this_calculation": ["The learned potential PET-OMat, finite-difference Hessian to precondition DFT's relaxation, 2 runs (2 atoms): 9 s each on 4 vCPUs (AMD EPYC).", "VASP, vdW-DF3-opt2 relaxation in a fixed cell for the elastic constants, 2 runs (2 atoms, 19×19×19 k-mesh, 3 steps): 6.1 to 7.3 min each on 16 vCPUs.", "Together these used 3.6 vCPU-hours."]}}